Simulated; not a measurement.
{"formula": "Hg2CdZnS4", "space_group": "I-42m", "property": "point defect", "of": {"defect": "S vacancy"}, "method": {"name": "DD-RSH-CAM supercell at one k-point, with the atoms held where r²SCAN left them after a search in PBEsol, and corrected for its size", "program": "VASP 6.6.1, with our DFT code for the band gap and the permittivities, and pydefect 0.10.1 for the correction", "known_error": "Seven anion vacancies' levels were 0.2 eV from measured ones on average."}, "notes": ["Charges from +2 to 0 were calculated, in a supercell of 48 atoms whose images lie 10.8 Å apart. There, at one mean-value k-point, away from Γ, VASP relaxed seven defect structures with PBEsol, and then, with r²SCAN, the best at each charge that the defect held. A relaxation stops, often at its first step in the second functional, once it is predicted to gain under 4 meV more in the first or 8 meV in the second, and that gain is counted. One that runs out of steps may have up to 50 meV left. The size correction (after Kumagai and Oba) uses a static permittivity of 12.9 to 16.5 by axis."], "caution": "Some of these results are doubtful; see the notes after them.", "values": {"host_band_gap_eV": 1.73, "stable_charges": [2, 0], "further_charges_may_be_stable": true, "transition_levels": [{"charges": "+2/0", "above_valence_band_eV": 1.23, "below_conduction_band_eV": 0.5}]}, "structure": {"cell": {"a": 5.783, "c": 11.514}, "sites": [["Hg", "4d", 0, 0.5, 0.25], ["Cd", "2a", 0, 0, 0], ["Zn", "2b", 0, 0, 0.5], ["S", "8i", 0.2349, 0.2349, 0.3835]], "relaxed_in": "r²SCAN", "starting_structure": "a calculated one from the Alexandria database"}, "ground_state": {"method": "r²SCAN", "program": "our DFT code", "energy_above_hull_meV_per_atom": 24, "magnetic_order": "none"}, "repeats": [{"of": "the study of a defect in DD-RSH-CAM", "report": ["Our DFT code repeated one DD-RSH-CAM run for each charge that counts, on the structure that was picked from VASP's runs, with its own PAW files. Counting from the valence-band top, it has (+2/0) at 1.22 eV (1.23 eV). VASP's values are in brackets. The gap, the step from the supercell's k-point to the true valence-band top and the permittivity weren't repeated. Our DFT code's orbitals weren't examined, so VASP's runs decide which states count.", "VASP finds no acceptor level, and the states that our DFT code repeated give none."], "run_times": {"this_calculation": ["Our DFT code, DD-RSH-CAM single point, 3 runs (1 k-point): from 4.6 min (48 atoms) to 6.5 min (47 atoms) on 16 vCPUs (AMD EPYC), summing to 17 min.", "pydefect, finite-size charge corrections: 2 s on 4 vCPUs (Intel Xeon).", "Our DFT code, r²SCAN single point with band energies (8 atoms, 5×5×5 k-mesh, bands at 26 k-points): 11 s on 4 vCPUs (AMD EPYC).", "Together these used 4.5 vCPU-hours."]}}], "notes_on_the_results": {"notes": ["VASP then ran DD-RSH-CAM on two of the defect's structures and on the perfect cell, with the atoms held. Those are the states that were stable in r²SCAN or might become so, and the hybrid hasn't tested any other charge. The valence-band top is the perfect cell's highest level, moved by r²SCAN's step from its k-point to the true top, and the gap of 1.7 eV is DD-RSH-CAM's by our DFT code. These values leave out spin–orbit coupling, which hardly changes the ground state's gap. DD-RSH-CAM's share of exact exchange falls from 100% at short range to 14% at long range, which is the inverse of the crystal's electronic permittivity, and is half way between at 0.4 Å.", "As the Fermi level rises through the gap, the defect's charge goes from +2 to 0. (+2/0) lies 1.23 eV above the valence-band top and 0.50 eV below the conduction-band bottom. It takes more than one electron at once (negative U), and there the charge +1 lies 0.47 eV higher by a hydrogen-like estimate. No negative state was found to be stable in the gap.", "Counting from the valence-band top, the study from r²SCAN's energies, in HSE06's gap of 1.4 eV, has (+2/0) at 0.84 eV. That puts (+2/0) 0.53 eV below HSE06's conduction-band bottom.", "At a charge of +2, its nearest Zn (at first 2.34 Å away) moves about 0.6 Å outwards, its nearest Cd (at first 2.55 Å away) moves about 0.6 Å outwards, and its 2 nearest Hg (at first 2.56 Å away) move about 0.6 Å outwards. At a charge of 0, its nearest Zn (at first 2.34 Å away) moves about 0.55 Å outwards, its nearest Cd (at first 2.55 Å away) moves about 0.4 Å outwards, and its 2 nearest Hg (at first 2.56 Å away) move about 0.8 Å inwards.", "No run was made at a negative charge, since the search stops where PBEsol shows no level of the defect's own for more electrons, so such a state isn't ruled out.", "The remaining notes are on the crystal's structure and ground state.", "Without spin–orbit coupling, a narrow gap in r²SCAN of a compound of Sb, Te, Hg or Tl can be too wide as well as too narrow."]}, "run_times": {"this_property": ["Our DFT code, r²SCAN DFPT permittivity and Born charges with their ground state (8 atoms, 200 k-points, further k-points of its own for the field's response): 29 s on 16 vCPUs (AMD EPYC).", "Our DFT code, RPA@r²SCAN dielectric matrix at one q-point with its ground state (8 atoms, 4 k-points, 803 empty bands, 150 eV screening cutoff): 15 s on 16 vCPUs (AMD EPYC).", "Our DFT code, DD-RSH-CAM single point (8 atoms, 75 k-points): 52 s on 16 vCPUs (AMD EPYC).", "Our DFT code, HSE06 single point (8 atoms, 75 k-points): 32 s on 16 vCPUs (AMD EPYC).", "Our DFT code, r²SCAN single point with band energies (8 atoms, 5×5×5 k-mesh, bands at 4 k-points): 8 s on 4 vCPUs (AMD EPYC).", "Our DFT code, r²SCAN DFPT Γ-point phonons, permittivity and Born charges with their ground state (8 atoms, 200 k-points, further k-points of its own for the field's response): 52 s on 16 vCPUs (AMD EPYC).", "pydefect, finite-size charge corrections, 6 runs: 2 to 3 s each on 4 vCPUs, summing to 15 s.", "Its runs, timed or not, include those on the perfect crystal, and the semilocal search for the defect's structures."]}}